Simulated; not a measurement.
{"formula": "BaYCuSe3", "space_group": "Cmcm", "property": "point defect", "of": {"defect": "Se vacancy", "site": ["Se", "8f", 0, 0.3648, 0.5616]}, "method": {"name": "r²SCAN+rVV10 supercell at one k-point, searched from several starting structures in PBEsol, corrected for its size, and set against HSE06's band edges", "program": "VASP 6.6.1, with our DFT code for the band edges and the permittivity, and pydefect 0.10.1 for the correction", "known_error": "Seven anion vacancies' levels were 0.6 eV from measured ones on average; formation energies were 0.5 eV off for Schottky and Frenkel pairs, nearly all in halides, and a like calculation of neutral oxygen vacancies was 0.8 eV off."}, "notes": ["Charges from +2 to 0 were calculated, in a supercell of 60 atoms whose images lie 10.6 Å apart. There, at one mean-value k-point, away from Γ, VASP relaxed seven defect structures with PBEsol, and then, with r²SCAN+rVV10, the best at each charge that the defect held. A relaxation stops, often at its first step in the second functional, once it is predicted to gain under 4 meV more in the first or 8 meV in the second, and that gain is counted. One that runs out of steps may have up to 50 meV left. The size correction (after Kumagai and Oba) uses a static permittivity of 12.4 to 15.9 by axis. Of two sites it is on the one that is lowest at a charge of +2, by 0.38 eV in PBEsol. Its other charges were started only there, and on another site its levels may differ.", "The remaining notes are on the crystal's structure and ground state.", "r²SCAN+rVV10 puts Cu's and Ag's filled d levels too high, so such a compound's gap is typically 0.6 to 1.1 eV too narrow, and can close."], "caution": "Some of these results are doubtful; see the notes after them.", "structure": {"cell": {"a": 4.148, "b": 13.908, "c": 10.591}, "sites": [["Ba", "4c", 0, 0.2538, 0.25], ["Y", "4a", 0, 0, 0], ["Cu", "4c", 0, 0.533, 0.25], ["Se", "4c", 0, 0.9321, 0.25], ["Se", "8f", 0, 0.3648, 0.5616]], "relaxed_in": "r²SCAN+rVV10", "starting_structure": "a calculated one from the Materials Project"}, "values": {"host_band_gap_eV": 1.78, "stable_charges": [2, 1, 0], "further_charges_may_be_stable": true, "transition_levels": [{"charges": "+2/+1", "above_valence_band_eV": 0.92, "below_conduction_band_eV": 0.86}, {"charges": "+1/0", "above_valence_band_eV": 1.16, "below_conduction_band_eV": 0.62}], "formation_energy_with_fermi_level_at_valence_band_top_eV": {"+2": 0.82, "+1": 1.74, "0": 2.89}, "formation_energy_with_fermi_level_in_mid_gap_eV": 2.6, "growth_for_these_energies": {"favours_the_defect": "most", "chemical_potentials_from_elements_at_0_K_eV": {"Se": -1.24}, "in_equilibrium_with": ["elemental Cu", "solid BaY₂Se₄ from the Materials Project", "solid BaSe from the Materials Project"]}, "opposite_growth": {"chemical_potentials_from_elements_at_0_K_eV": {"Se": 0.0}, "in_equilibrium_with": ["elemental Se"], "adds_to_formation_energy_eV": 1.24}, "unpaired_electrons": {"+2": 0, "+1": 1, "0": 0}, "capture_of_a_carrier": {"charge_before": 1, "captures": "hole", "zero_phonon_line_eV": 0.91, "relaxation_energy_eV": 0.6, "mean_phonon_energy_meV": 16, "huang_rhys_factor": 38.1, "classical_barrier_to_nonradiative_capture_eV": 0.04, "emission_peak_if_radiative_eV": null, "emission_width_at_300_K_eV": null}}, "ground_state": {"method": "r²SCAN+rVV10", "program": "our DFT code", "energy_above_hull_meV_per_atom": 0, "magnetic_order": "none"}, "notes_on_the_results": {"notes": ["Aligned by the mean electrostatic potential, HSE06's valence-band top lies 0.50 eV below r²SCAN+rVV10's, and its conduction-band bottom 0.09 eV above r²SCAN+rVV10's, whose gap is 1.19 eV with the supercell's settings. Unless it is said below, a deep level stays put while those edges move, so its depth changes by that edge's shift.", "At a charge of +2, its nearest Cu (at first 2.45 Å away) moves about 0.55 Å outwards, and its 2 nearest Y (at first 2.87 Å away) move about 0.3 Å outwards. At a charge of +1, with one unpaired electron and 53% of the atoms' spin on two Y and one Cu, its nearest Cu (at first 2.45 Å away) moves by under 0.05 Å on average, and its 2 nearest Y (at first 2.87 Å away) move about 0.1 Å outwards. At a charge of 0, its nearest Cu (at first 2.45 Å away) moves about 0.6 Å inwards, and its 2 nearest Y (at first 2.87 Å away) move by under 0.05 Å on average.", "At a charge of +1 the defect can capture a hole from the valence-band top, which frees 0.91 eV. The atoms then move, by 5.7 amu^½ Å in mass-weighted distance, and give 0.60 eV to phonons, so the emission peaks at 0.32 eV. Of that relaxation, 0.12 eV is the correction for the cell's size, mostly for the ions' polarisation beyond it. The motion and its forces are only those within the cell. By the forces that set off that motion, the phonons' mean energy is 16 meV, and so the Huang–Rhys factor is 38. That makes the band 0.23 eV wide at half its height in the cold, and 0.42 eV at 300 K. The two states' parabolas cross 0.04 eV up, which is the classical barrier to capture without light. Any error in HSE06's gap passes into these energies. Stiff modes rule the phonons' mean energy, so the Huang–Rhys factor is a lower bound. By these energies so much of what the capture frees goes to phonons that it would hardly give light, so its peak and width are only for information. In our tests in GaN, this method's emission peaks were 0.15 to 0.9 eV too low.", "No run was made at a negative charge, since the search stops where PBEsol shows no level of the defect's own for more electrons, so such a state isn't ruled out.", "The charge +1 is stable by only 0.12 eV, which is within this method's error, so it may not be stable at all."]}, "run_times": {"this_property": ["Our DFT code, r²SCAN single point, 2 runs (12 atoms): 16 s (144 k-points) and 19 s (48 k-points) on 4 vCPUs (AMD EPYC).", "Our DFT code, r²SCAN single point with band energies, 2 runs (12 atoms, 48 k-points): 17 s (bands at 8 k-points) and 29 s (bands at 52 k-points) on 4 vCPUs (AMD EPYC).", "Our DFT code, HSE06 single point with band energies (12 atoms, 81 k-points, bands at 2 k-points): 4.0 min on 16 vCPUs (AMD EPYC).", "Our DFT code, r²SCAN single point with band energies (12 atoms, 96 k-points, bands at 4 k-points): 18 s on 4 vCPUs (AMD EPYC).", "Our DFT code, r²SCAN DFPT Γ-point phonons, permittivity and Born charges with their ground state (12 atoms, 96 k-points, further k-points of its own for the field's response): 79 s on 16 vCPUs (AMD EPYC).", "pydefect, finite-size charge corrections, 9 runs: 2 to 4 s each on 4 vCPUs (AMD EPYC), summing to 24 s.", "Its runs, timed or not, include those on the perfect crystal, and any on an element, but not those behind its hull of competing phases."]}}